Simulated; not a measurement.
{"formula": "Bi3AlS6", "space_group": "Cmc2_1", "property": "Bader charges", "method": {"name": "r²SCAN+rVV10, with Bader's analysis of the density", "program": "our DFT code", "known_error": "In our tests on over 100 crystals, our DFT code's and VASP's mean charges of an element differed by 0.01 e in the median, and by about 0.3 e at most, in perchlorates, where our DFT code's match a calculation with all the electrons."}, "notes": ["Sites are numbered by element in the order of the structure's list, and are given only where an element's atoms differ by 0.05 e or more.", "A Bader charge is not an oxidation state: in a salt it's usually smaller, and in an alloy it also counts how the atoms share the space.", "Our own script averages the atoms' charges, and gives any maximum of the density on a bond between two like atoms of a non-metal or metalloid to those atoms.", "The values leave out spin–orbit coupling.", "The remaining notes are on the crystal's structure and ground state.", "Without spin–orbit coupling, the gap in r²SCAN+rVV10 of a compound of Pb, Bi or Po can be far wider than the real one, as it is in PbTe and Bi₂Te₃.", "With spin–orbit coupling a gap in r²SCAN+rVV10 is usually too narrow, so it needn't be nearer the real one than the gap without."], "structure": {"cell": {"a": 10.965, "b": 13.591, "c": 6.534}, "sites": [["Bi", "4a", 0, 0.1032, 0], ["Bi", "8b", 0.1858, 0.396, 0.0675], ["Al", "4a", 0, 0.3018, 0.6145], ["S", "4a", 0, 0.2801, 0.2763], ["S", "4a", 0, 0.454, 0.7527], ["S", "8b", 0.1609, 0.027, 0.2866], ["S", "8b", 0.163, 0.2357, 0.7781]], "relaxed_in": "r²SCAN+rVV10", "starting_structure": "a calculated one from the Alexandria database"}, "values": {"mean_charges_e": {"Bi": 1.44, "Al": 2.34, "S": -1.11}, "charges_of_unlike_sites_e": {"S1": -1.24, "S2": -1.22, "S3": -0.92, "S4": -1.18}, "mean_basin_volumes_Å3": {"Bi": 21.8, "Al": 5.4, "S": 28.8}}, "ground_state": {"method": "r²SCAN+rVV10", "program": "our DFT code", "energy_above_hull_meV_per_atom": 36, "magnetic_order": "none"}, "run_times": {"this_property": ["Our DFT code, r²SCAN+rVV10 single point with Bader charges (20 atoms, 90 k-points): 18 s on 16 vCPUs (AMD EPYC)."]}}